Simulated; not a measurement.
{"formula": "K2CO3", "space_group": "C2/c", "property": "Bader charges", "method": {"name": "r²SCAN, with Bader's analysis of the density", "program": "our DFT code", "known_error": "In our tests on over 100 crystals, our DFT code's and VASP's mean charges of an element differed by 0.01 e in the median, and by about 0.3 e at most, in perchlorates, where our DFT code's match a calculation with all the electrons."}, "notes": ["A Bader charge is not an oxidation state: in a salt it's usually smaller, and in an alloy it also counts how the atoms share the space.", "Our own script averages the atoms' charges, and gives any maximum of the density on a bond between two like atoms of a non-metal or metalloid to those atoms.", "The remaining notes are on the crystal's structure and ground state.", "The gap in r²SCAN is typically 20 to 30% too narrow, by our tests."], "structure": {"cell": {"a": 5.592, "b": 10.033, "c": 6.752, "beta": 100.83}, "sites": [["K", "4a", 0, 0, 0], ["K", "4e", 0, 0.3344, 0.25], ["C", "4e", 0, 0.6681, 0.25], ["O", "4e", 0, 0.7969, 0.25], ["O", "8f", 0.1719, 0.3959, 0.6872]], "relaxed_in": "r²SCAN", "starting_structure": "a calculated one from the Materials Project"}, "values": {"mean_charges_e": {"K": 0.87, "C": 2.31, "O": -1.35}, "mean_basin_volumes_Å3": {"K": 19.1, "C": 3.6, "O": 17.1}}, "ground_state": {"method": "r²SCAN", "program": "our DFT code", "energy_above_hull_meV_per_atom": 0, "magnetic_order": "none"}, "run_times": {"this_property": ["Our DFT code, r²SCAN single point with Bader charges (12 atoms, 245 k-points): 17 s on 4 vCPUs (AMD EPYC)."]}}